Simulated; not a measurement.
{"formula": "Fe3(PO4)2(OH)2", "space_group": "P2_1/c", "property": "lattice thermal conductivity", "of": {"temperature_K": 300}, "method": {"name": "the phonons' Boltzmann equation with three-phonon, four-phonon and isotope scattering but none by spins, and wave-like tunnelling between branches, on forces from r²SCAN+U", "program": "The DFT code, phono3py 4.13 and FourPhonon 1.3, with our own scripts for the force constants", "known_error": "In our test of r²SCAN near 300 K on 44 crystals that are bonded in three dimensions, it lay typically 13% above single crystals' measured values and 50% above polycrystals', and one in ten was off by a factor of 2. None of those was a metal or a magnet, or held hydrogen."}, "notes": ["The conductivity is a mean over directions, for the perfect lattice as it is at 0 K, whether or not that survives to this temperature.", "The force constants were fitted to the forces in 70 randomly displaced supercells, with Born charges found by perturbation theory with PBEsol+U, on the crystal as relaxed in that, with a U of 3.5 eV on Fe.", "The forces are those of the antiferromagnetic state that was calculated, at 0 K. Heat that the spins carry is left out, and so is their scattering of phonons. That scattering would lower the lattice's part, above all where the spins are disordered. In our test at 300 K, MnF₂, MnO and MnTe, and NiO and Fe₂O₃ with a U, came out at 0.7 to 1.4 times their measured conductivities, but Cr₂O₃ at 3.4 times.", "The strongest bonds set the cubic forces' share, which says little of a loosely held atom.", "The carriers' medians are weighted by the heat that each mode carries, and that of the free path needn't be the product of the other two. These medians follow whichever modes still carry the heat, so more scattering can raise them.", "Branches are counted from the lowest at each wavevector.", "The phonons' mesh has 175 wavevectors, and a listed mode's share of the heat is that of all its equivalent wavevectors together. The modes nearest Γ also stand for the longer waves that the mesh misses, so their shares, and those of the lowest frequencies, depend on the mesh. The four-phonon rates are sampled at random, so the lifetime and share of a mode that is scattered mostly that way can be far off.", "Tunnelling between branches is in the conductivity, and is left out of the shares of the heat and of the medians.", "Hydrogen's zero-point motion is large, and its effect on the force constants is left out. In our test, r²SCAN gave LiH 1.5 times its measured conductivity, and NaH 3 times a pressed pellet's.", "An element's sites are numbered in the order in which the structure lists them.", "The heat capacity and the diffusivity too are the vibrations' alone.", "Wavevectors q are in the reciprocal axes of the conventional cell.", "The remaining notes are on the crystal's structure and ground state.", "In our tests on oxides, the gap in r²SCAN with a U missed measured ones by 0.5 eV on average, and was about as often too wide as too narrow.", "r²SCAN+U can choose the wrong magnetic order, or give one to a crystal that really has none."], "values": {"conductivity_W_per_m_K": 3.3, "conductivity_by_axis_W_per_m_K": {"a": 3.6, "b": 3.6, "c": 2.7}, "principal_conductivities_W_per_m_K": [2.7, 3.6, 3.6], "isotopically_pure_conductivity_W_per_m_K": 3.3, "conductivity_in_100_nm_grains_W_per_m_K": 2.8, "conductivity_by_axis_within_one_100_nm_grain_W_per_m_K": {"a": 3.0, "b": 3.0, "c": 2.3}, "frequency_below_which_heat_is_carried_in_100_nm_grains_cm-1": {"50%": 80, "90%": 205}, "percent_of_heat_by_the_lowest_three_branches_in_100_nm_grains": 56, "lattice_thermal_diffusivity_mm2_per_s": 1.3, "isochoric_heat_capacity_MJ_per_m3_K": 2.48, "heat_carriers": {"median_free_path_nm": 14, "median_speed_km_per_s": 3.3, "median_lifetime_ps": 4.1, "percent_of_heat_capacity_that_carries_half_the_heat": 0.97}, "frequency_below_which_heat_is_carried_cm-1": {"50%": 71, "90%": 183}, "percent_of_heat_by_frequency_cm-1": {"0 to 50": 30, "50 to 100": 41, "100 to 150": 14, "150 to 200": 6, "200 to 250": 3, "250 to 300": 1, "over 300": 4}, "percent_of_heat_by_branch": {"1": 24, "2": 28, "3": 12, "4": 8, "5": 3, "6": 3, "7 to 102": 23}, "modes_that_carry_the_most_heat": [{"branch": 2, "at": "q = (0, 1/5, 0)", "equivalent_wavevectors": 2, "frequency_cm-1": 37, "speed_km_per_s": 4.1, "lifetime_ps": 22, "percent_of_heat": 3.7}, {"branch": 2, "at": "q = (1/7, 0, 0)", "equivalent_wavevectors": 2, "frequency_cm-1": 33, "speed_km_per_s": 4.3, "lifetime_ps": 24, "percent_of_heat": 3.4}, {"branch": 1, "at": "q = (1/7, 0, 0)", "equivalent_wavevectors": 2, "frequency_cm-1": 26, "speed_km_per_s": 3.4, "lifetime_ps": 31, "percent_of_heat": 2.7}, {"branch": 2, "at": "q = (1/7, 0, −1/5)", "equivalent_wavevectors": 2, "frequency_cm-1": 38, "speed_km_per_s": 4.0, "lifetime_ps": 14, "percent_of_heat": 2.3}, {"branch": 2, "at": "q = (1/7, 1/5, 0)", "equivalent_wavevectors": 4, "frequency_cm-1": 42, "speed_km_per_s": 3.4, "lifetime_ps": 13, "percent_of_heat": 2.2}, {"branch": 2, "at": "q = (1/7, 1/5, −1/5)", "equivalent_wavevectors": 4, "frequency_cm-1": 47, "speed_km_per_s": 3.5, "lifetime_ps": 11, "percent_of_heat": 2.1}, {"branch": 3, "at": "q = (0, 0, 1/5)", "equivalent_wavevectors": 2, "frequency_cm-1": 62, "speed_km_per_s": 5.4, "lifetime_ps": 7.9, "percent_of_heat": 2.1}, {"branch": 1, "at": "q = (0, 1/5, 0)", "equivalent_wavevectors": 2, "frequency_cm-1": 35, "speed_km_per_s": 3.8, "lifetime_ps": 15, "percent_of_heat": 2.1}], "heat_capacity_weighted_anharmonic_linewidth_percent_of_frequency": 3.0, "cubic_forces_at_classical_thermal_displacements_percent_of_harmonic": 15, "four_phonon_percent_of_heat_carrying_phonons_scattering": 16, "tunnelling_percent_of_conductivity": 19}, "structure": {"cell": {"a": 7.226, "b": 7.6, "c": 7.52, "beta": 119.88}, "sites": [["Fe", "2a", 0, 0, 0], ["Fe", "4e", 0.2675, 0.2312, 0.4907], ["H", "4e", 0.3943, 0.0633, 0.2966], ["P", "4e", 0.2467, 0.6091, 0.2417], ["O", "4e", 0.0518, 0.7258, 0.1053], ["O", "4e", 0.1804, 0.0185, 0.8606], ["O", "4e", 0.2641, 0.1348, 0.2377], ["O", "4e", 0.3179, 0.5008, 0.1145], ["O", "4e", 0.4301, 0.7264, 0.3885]], "relaxed_in": "r²SCAN+U (U = 2.5 eV on Fe)", "starting_structure": "a measured one from the Crystallography Open Database"}, "ground_state": {"method": "r²SCAN+U", "program": "dft", "energy_above_hull_meV_per_atom": 0, "magnetic_order": "antiferromagnetic"}, "notes_on_the_results": {"notes": ["The direction of the lowest principal value lies 14° from the normal to a and b.", "The conductivity would be 18% higher without four-phonon scattering, and unchanged in the relaxation-time approximation.", "Our own correction for the longest sound waves, which phono3py's mesh samples poorly, gives 13% of the conductivity.", "The grains' walls are taken to scatter every phonon. The conductivity in grains includes 0.63 W/(m K) of tunnelling, which was calculated again with the walls' scattering added to the modes' widths. The values by axis within one grain include tunnelling.", "Tunnelling isn't calculated again for the mean values without four-phonon scattering and with one isotope of each element, but is held at 0.63 W/(m K).", "By the fitted force constants, the lowest optical mode at Γ is 63 cm⁻¹, with 93% of its kinetic energy on O (34% on O5 and 21% on O1); and the lowest mode of the waves that double the cell, at q = (1/2, 1/2, 1/2), is 59 cm⁻¹, with 73% of its kinetic energy on O (26% on O5 and 16% on O2) and 21% on Fe (14% on Fe1). A mode can be low because its atoms are heavy, so these shares needn't show which atom is held most loosely.", "A separate calculation of its harmonic spectrum, by frozen waves, found no imaginary mode at its own wavevectors."]}, "run_times": {"this_property": ["Drawing of randomly displaced supercells: 4 s on 4 vCPUs (AMD EPYC).", "r²SCAN+U single point, 74 runs (spin-polarised): from 60 s (136 atoms, 6 k-points) to 11 min (170 atoms, 6 k-points) on 16 vCPUs, summing to 5.3 h.", "PBEsol+U single point, 3 runs (34 atoms, spin-polarised): from 10 s to 38 s (both of those: 36 k-points) on 16 vCPUs, summing to 79 s.", "PBEsol+U search for the lowest filling of the orbitals (34 atoms, 8 k-points, spin-polarised, light settings): 75 s on 4 vCPUs (Intel Xeon).", "PBEsol+U relaxation (34 atoms, 36 k-points, spin-polarised, 8 steps): 24 s on 16 vCPUs (AMD EPYC).", "PBEsol+U single point with band energies, 2 runs (34 atoms, 120 k-points, spin-polarised): 31 s (bands at 108 k-points) and 1.8 min (bands at 104 k-points) on 16 vCPUs.", "PBEsol+U DFPT permittivity and Born charges with their ground state (34 atoms, 60 k-points, further k-points of its own for the field's response, spin-polarised): 5.3 min on 16 vCPUs (AMD EPYC).", "phono3py and FourPhonon, phonon Boltzmann transport with three-phonon scattering and randomly sampled four-phonon processes, after a fit of force constants to given forces (34 atoms, 175 three-phonon q-points): 16 min on 16 vCPUs (Intel Xeon).", "Together these used 91 vCPU-hours."]}}